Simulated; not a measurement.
{"formula": "Ni4PtAl", "space_group": "C2/m", "property": "relaxed structure and formation energy", "method": {"name": "r²SCAN", "program": "dft", "known_error": "On magnetic metals in our tests, it missed measured formation enthalpies by 0.08 eV per atom and volumes by 2% on average. Its competing phases and elements may have used any of our builds. Put on one zero, their energies agreed within 0.13 meV per atom in nine of ten, but about one magnetic run in fifty ended in another state."}, "notes": ["A learned potential took the relaxation's first steps, and DFT finished it. No distortion of lower symmetry was looked for, except any that an order of spins or orbitals brings, so the crystal may be unstable against one.", "The values with spin–orbit coupling rest on a further run, with no atom moved and the spins started along c. All the others leave it out.", "The hull is built from a list of measured and predicted phases of these elements, in the same method. Most of those were relaxed by a learned potential and then loosely by DFT, which in a few left the potential's cell as it was.", "In our tests the cohesive energies of 22 transition metals missed by 0.4 eV per atom on average, and a compound carries its elements' errors in proportion.", "The states at the Fermi level are averaged over about 0.1 eV.", "A label such as Ni1 counts that element's sites, in the structure's order.", "The formation energy is relative to ferromagnetic fcc Ni, fcc Pt and fcc Al.", "Our list of phases has no other structure of this formula, so none was compared.", "r²SCAN can give a metal moments that are too large, or that the real one lacks, and can choose the wrong order."], "structure": {"cell": {"a": 8.91, "b": 5.081, "c": 6.424, "beta": 103.6}, "sites": [["Ni", "4g", 0, 0.2458, 0], ["Ni", "4i", 0.2476, 0, 0.0032], ["Ni", "8j", 0.1091, 0.2489, 0.6787], ["Pt", "4i", 0.3572, 0, 0.6629], ["Al", "4i", 0.136, 0, 0.3314]], "relaxed_in": "r²SCAN", "before_relaxation": {"source": "a calculated one from the Alexandria database", "space_group": "C2/m", "cell": {"a": 9, "b": 5.135, "c": 6.478, "beta": 103.63}, "sites": [["Ni", "4g", 0, 0.2467, 0], ["Ni", "4i", 0.2474, 0, 0.0024], ["Ni", "8j", 0.109, 0.2487, 0.6775], ["Pt", "4i", 0.357, 0, 0.6627], ["Al", "4i", 0.1357, 0, 0.3302]]}}, "values": {"formation_energy_eV_per_atom": -0.33, "energy_above_hull_meV_per_atom": 65, "cohesive_energy_eV_per_atom": 4.98, "band_gap_eV": 0.0, "states_at_fermi_level_per_eV_per_atom": 0.9, "unenhanced_sommerfeld_coefficient_mJ_per_K2_per_mol_of_atoms": 2.11, "density_g_per_cm3": 10.74, "volume_Å3_per_atom": 11.78, "magnetic_order": "ferromagnetic", "kind_of_order_is_decided_in_this_method": true, "net_moment_μB_per_formula_unit": 2.31, "formation_energy_with_spin_orbit_eV_per_atom": -0.327, "band_gap_with_spin_orbit_eV": 0.0, "states_at_fermi_level_with_spin_orbit_per_eV_per_atom": 0.9, "dimensions_of_bonding": 3, "is_polar": false, "nearest_neighbours_Å": {"Ni–Ni": 2.48, "Ni–Al": 2.51, "Pt–Al": 2.54}, "neighbours": {"Ni1": "8 Ni at 2.48 to 2.60 Å, 2 Al at 2.52 Å and 2 Pt at 2.58 Å [cuboctahedron]", "Ni2": "10 Ni at 2.49 to 2.60 Å, 1 Al at 2.53 Å and 1 Pt at 2.60 Å [cuboctahedron]", "Ni3": "6 Ni at 2.48 to 2.64 Å, 3 Al (1 at 2.51 and 2 at 2.62 Å) and 3 Pt (1 at 2.56, 1 at 2.57 and 1 at 2.62 Å) [anticuboctahedron]", "Pt": "3 Al at 2.54 Å and 9 Ni at 2.56 to 2.62 Å [anticuboctahedron]", "Al": "9 Ni at 2.51 to 2.62 Å and 3 Pt at 2.54 Å [anticuboctahedron]"}, "shortest_distances_of_other_pairs_Å": {"Pt–Pt": 3.55, "Al–Al": 3.61}, "lowest_mixture_of_other_formulas": [{"formula": "Ni2PtAl", "space_group": "P4/mmm", "share_of_atoms": 0.667, "formation_energy_eV_per_atom": -0.592, "structure_is_by_analogy": true}, {"formula": "Ni", "share_of_atoms": 0.333}], "energy_above_that_mixture_meV_per_atom": 65}, "run_times": {"relaxation_and_ground_state": ["The learned potential PET-OMat, first guess at the structure, which DFT may not use (12 atoms): 12 s on 4 vCPUs (AMD EPYC).", "r²SCAN single point, 2 runs (12 atoms): 15 s (245 k-points, light settings) and 46 s (72 k-points, spin-polarised) on 4 vCPUs (Intel Xeon).", "r²SCAN single point, 21 runs (spin-polarised): from 9 s (12 atoms, 240 k-points, light settings) to 50 s (24 atoms, 120 k-points, light settings) on 16 vCPUs (AMD EPYC), summing to 8.6 min.", "r²SCAN relaxation, 2 runs (spin-polarised, 5 steps): 24 s (12 atoms, 288 k-points) and 51 s (24 atoms, 144 k-points) on 16 vCPUs (AMD EPYC).", "r²SCAN single point, 2 runs (12 atoms, 245 k-points, spin-polarised, light settings): 38 s to 6.3 min each on 16 vCPUs (AMD EPYC).", "r²SCAN single point with band energies (12 atoms, 676 k-points, bands at 447 k-points, spin-polarised): 48 s on 16 vCPUs (AMD EPYC).", "r²SCAN single point with density of states (12 atoms, 144 k-points, 1,152-point k-mesh for the density of states, spin-polarised): 19 s on 16 vCPUs (AMD EPYC).", "r²SCAN+SOC single point with density of states (12 atoms, 144 k-points, 1,152-point k-mesh for the density of states): 2.0 min on 16 vCPUs (AMD EPYC).", "Together these used 5.4 vCPU-hours."]}}